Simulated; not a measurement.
{"formula": "ThNiPH", "space_group": "P4/nmm", "property": "optical response and colour of a metal", "method": {"name": "r²SCAN", "program": "dft", "known_error": "In our tests on 21 metals, its reflectance near 633 nm missed the measured one by 4 percentage points in the median, but by 19 to 28 in copper, TiN and AuAl₂, and in an earlier test by 38 in VN."}, "notes": ["The spectrum is that of independent particles, without local fields or spin–orbit coupling. The free electrons' damping isn't calculated, but taken as 0.1 eV. The transitions between bands are smeared by 0.1 eV, and their lifetimes, which would smooth peaks and dips, are left out.", "A reflectance is a flat surface's at normal incidence, and the colour is that of its mirror reflection in daylight. They and ε are means over polarisations. The film is free-standing and has that mean ε, and the sunlight is AM1.5G. The sphere is far smaller than the wavelength, and a value for a range is a mean over photon energy."], "caution": "Some of these results are doubtful; see the notes after them.", "structure": {"origin_choice": 2, "cell": {"a": 3.964, "c": 7.347}, "sites": [["Th", "2c", 0.25, 0.25, 0.3074], ["Ni", "2a", 0.75, 0.25, 0], ["P", "2c", 0.25, 0.25, 0.8331], ["H", "2b", 0.75, 0.25, 0.5]], "relaxed_in": "r²SCAN", "starting_structure": "a calculated one from the Alexandria database"}, "values": {"unscreened_plasma_energy_of_free_electrons_eV": null, "polarisation_of_plasmon_and_onset": "none, as they are those of the mean ε", "lowest_plasmon_eV": null, "interband_onset_eV": null, "reflectance_percent": {"450 nm": 43, "550 nm": 53, "633 nm": 60, "650 nm": 60}, "permittivity_at_633_nm": {"ε1": -2.8, "ε2": 26}, "interband_ε2": {"0.5 eV": 14, "0.75 eV": 8.7, "1 eV": 12, "1.25 eV": 27, "1.5 eV": 32, "2 eV": 24, "3 eV": 9.2, "5 eV": 10}, "plasmonic_quality_−ε1/ε2_at_633_nm": 0.11, "colour_CIELAB": {"L*": 78, "a*": 2, "b*": 11, "C*": 12}, "sunlight_absorbed_by_an_opaque_piece_percent": 48, "daylight_through_a_10_nm_film_percent": 26, "width_of_hyperbolic_range_eV": 0.0, "absorption_of_a_small_sphere_in_water_um2_per_um3": {"400 to 700 nm": 17, "700 to 1350 nm": 2.4}, "mean_interband_ε2_from_800_to_2500_nm": 18}, "ground_state": {"method": "r²SCAN", "program": "dft", "energy_above_hull_meV_per_atom": 0, "magnetic_order": "none"}, "notes_on_the_results": {"notes": ["In this method it is a semimetal, whose few free carriers depend on how the Fermi level is smeared. Their plasma energy comes out about 1.1 eV (1.2 across c and 1.1 along c), which is too rough to count as a value, and the plasmon gets none either.", "Up to 8 eV, the mean ε₂ of the transitions between bands has local peaks of 36 at 1.7 eV and 12 at 5.3 eV. It is already over 1 at 0.3 eV, the lowest energy that is looked at, so no onset is given.", "Between 0.5 and 5 eV, a small sphere of it in water absorbs with its most prominent peak at 4.24 eV, where its cross-section for each volume is 38 μm² per μm³ and ε is 1.5 + 8.3i for the polarisation that absorbs most. The sphere's plasmon needs ε₁ near −3.5 and a small ε₂.", "From 6.50 eV to 7.27 eV, ε₁ is negative for one polarisation and positive for another, and that is the widest of several such stretches. But to count as hyperbolic it has to be larger in size than ε₂ in both, and no such range is 0.05 eV wide. Within that stretch it comes nearest at 7.08 eV, where ε is −0.59 + 7.0i across c and 0.50 + 6.3i along c.", "The remaining notes are on the crystal's structure and ground state.", "The ground state's bands, in r²SCAN, touch or overlap only slightly, and that functional can close a real gap."]}, "run_times": {"this_property": ["r²SCAN single point with independent-particle optics (8 atoms, 512 k-points, 107 bands, k·p interpolation between the k-points): 72 s on 4 vCPUs (Intel Xeon)."]}}